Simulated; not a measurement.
{"formula": "Zn2Ga10Sn", "space_group": "Fmmm", "property": "optical response and colour of a metal", "method": {"name": "r²SCAN", "program": "dft", "known_error": "In our tests on 21 metals, its reflectance near 633 nm missed the measured one by 4 percentage points in the median, but by 19 to 28 in copper, TiN and AuAl₂, and in an earlier test by 38 in VN."}, "notes": ["The spectrum is that of independent particles, without local fields or spin–orbit coupling. The free electrons' damping isn't calculated, but taken as 0.1 eV. The transitions between bands are smeared by 0.1 eV, and their lifetimes, which would smooth peaks and dips, are left out.", "A reflectance is a flat surface's at normal incidence, and the colour is that of its mirror reflection in daylight. They and ε are means over polarisations. The film is free-standing and has that mean ε, and the sunlight is AM1.5G. The sphere is far smaller than the wavelength, and a value for a range is a mean over photon energy.", "The lowest plasmon is taken as the first energy at which ε₁ rises through zero with an ε₂ under 2, or under 5 if that zero is sharp. The strongest peak of energy loss can lie far higher. Over 8 eV ε₁ often grazes zero, so the plasmon can be many eV wide, and another zero could have counted. Its energy hasn't been tested against measurement.", "The remaining notes are on the crystal's structure and ground state.", "r²SCAN puts grey tin, the reference for Sn, about 0.1 eV per atom too far below white tin, the metal (against the real difference in Mehl et al., arXiv:2010.07168). So a metal's formation energy can be about 0.1 eV too high for each Sn atom, as our fit to measured intermetallics also finds, with a wide scatter. That changes its energy above the hull only where elemental Sn is a competing phase."], "caution": "The crystal's structure or ground state is in some doubt; see the notes after the results.", "structure": {"cell": {"a": 5.044, "b": 11.743, "c": 16.417}, "sites": [["Zn", "8e", 0.25, 0.25, 0], ["Ga", "8d", 0.25, 0, 0.25], ["Ga", "16m", 0, 0.109, 0.3949], ["Ga", "16m", 0, 0.1824, 0.1749], ["Sn", "4a", 0, 0, 0]], "relaxed_in": "r²SCAN", "starting_structure": "a calculated one from the Alexandria database"}, "values": {"unscreened_plasma_energy_of_free_electrons_eV": 7.8, "least_unscreened_plasma_energy_over_polarisations_eV": 7.1, "polarisation_of_plasmon_and_onset": "along a", "lowest_plasmon_eV": 13.58, "interband_onset_eV": null, "reflectance_percent": {"450 nm": 90, "550 nm": 90, "633 nm": 90, "650 nm": 90}, "permittivity_at_633_nm": {"ε1": -53, "ε2": 23}, "interband_ε2": {"0.5 eV": 282, "0.75 eV": 183, "1 eV": 114, "1.25 eV": 72, "1.5 eV": 46, "2 eV": 21, "3 eV": 6.4, "5 eV": 1.5}, "plasmonic_quality_−ε1/ε2_at_633_nm": 2.3, "colour_CIELAB": {"L*": 96, "a*": 0, "b*": 0, "C*": 0}, "sunlight_absorbed_by_an_opaque_piece_percent": 10, "daylight_through_a_10_nm_film_percent": 9, "width_of_hyperbolic_range_eV": 0.0, "absorption_of_a_small_sphere_in_water_um2_per_um3": {"400 to 700 nm": 2.9, "700 to 1350 nm": 0.79}, "mean_interband_ε2_from_800_to_2500_nm": 127}, "ground_state": {"method": "r²SCAN", "program": "dft", "energy_above_hull_meV_per_atom": 165, "magnetic_order": "none"}, "notes_on_the_results": {"notes": ["The free electrons' plasma energy is 7.80 eV (8.5 along a, 7.7 along b and 7.1 along c). The plasmon is given for light polarised along a, where the crystal conducts best. With the transitions between bands, the lowest plasmon lies at 13.58 eV, where that polarisation's ε₁ rises through zero and ε₂, with the free electrons' part, is 0.16.", "For light polarised along a, the ε₂ of the transitions between bands is already over 1 at 0.3 eV, the lowest energy that is looked at, so no onset is given. A clear window, in which it stays under 1 just above the plasmon, is looked for only where the plasmon lies under 5 eV.", "At 633 nm, depending on the polarisation, it reflects 91% along a, 91% along b and 88% along c, a contrast of 3 points.", "The absorption of a small sphere of it in water has no strong, clear peak between 0.5 and 5 eV, but rises to 36 μm² per μm³ by 5 eV. The sphere's plasmon needs ε₁ near −3.5 and a small ε₂.", "The remaining notes are on the crystal's structure and ground state.", "The crystal's relaxation moved far from the starting structure."]}, "run_times": {"this_property": ["r²SCAN single point with independent-particle optics (13 atoms, 324 k-points, 158 bands, k·p interpolation between the k-points): 5.6 min on 4 vCPUs (Intel Xeon)."]}}